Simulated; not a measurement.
{"formula": "BaTi2O5", "space_group": "Pnma", "property": "refractive index and optical absorption", "method": {"name": "r²SCAN by independent particles, moved to HSE06's gap, without excitons, local fields, phonons or spin–orbit coupling", "program": "dft", "known_error": "In our tests on 54 crystals with direct gaps over 1.2 eV, it missed the refractive index measured below the gap by 3% on average, while Abbe numbers were about a quarter too high, and absorption near the edge was often only half the measured."}, "notes": ["The onsets share the error of HSE06's gap. In our tests on 35 oxides of early transition metals to which it gave over 4 eV, HSE06's gap was always wider than the measured one, mostly an edge of absorption, by 1.0 eV on average.", "The remaining notes are on the crystal's structure and ground state.", "In a wide-gap oxide of Ti, V, Nb, Ta, Mo or W, the gap in r²SCAN is typically 0 to 15% below the measured edge of absorption, by our tests."], "structure": {"cell": {"a": 10.31, "b": 3.918, "c": 10.913}, "sites": [["Ba", "4c", 0.05, 0.25, 0.177], ["Ti", "4c", 0.1469, 0.25, 0.5923], ["Ti", "4c", 0.2662, 0.25, 0.8974], ["O", "4c", 0.0996, 0.25, 0.9247], ["O", "4c", 0.1991, 0.25, 0.4169], ["O", "4c", 0.2655, 0.25, 0.7201], ["O", "4c", 0.3258, 0.25, 0.0694], ["O", "4c", 0.4895, 0.25, 0.8507]], "relaxed_in": "r²SCAN", "starting_structure": "a calculated one from the Materials Project"}, "values": {"refractive_index_at_long_wavelengths": 2.04, "electronic_permittivity": 4.17, "refractive_index_at_589_nm": 2.09, "refractive_index_at_589_nm_by_polarisation": {"along a": 2.15, "along b": 2.05, "along c": 2.07}, "birefringence_at_long_wavelengths": 0.103, "birefringence_at_589_nm": 0.106, "abbe_number": 30, "onset_of_direct_absorption_at_1_per_μm_eV": 4.85, "onset_above_band_gap_eV": 0.31, "onset_of_direct_absorption_at_10_per_μm_eV": 5.24, "direct_absorption_at_589_nm_per_μm": 0, "efficiency_of_an_ideal_solar_cell_0.5_μm_thick_by_direct_absorption_percent": 0.0}, "ground_state": {"method": "r²SCAN", "program": "dft", "energy_above_hull_meV_per_atom": 1, "magnetic_order": "none"}, "notes_on_the_results": {"notes": ["Every transition is moved up by 1.24 eV, which makes the least direct gap 4.74 eV, as in HSE06. The band gap in HSE06 is 4.54 eV, and without phonons nothing is absorbed between the two.", "The transition across r²SCAN's least direct gap, at Γ, is forbidden or nearly so: its Kane energy 2|p|²/m is under 0.01 eV. The first transition at that point whose mean Kane energy is 1 eV or more lies 0.49 eV higher.", "Some polarisation reaches 1 per μm at 4.83 eV, and at 5.05 eV all of them do, a spread of 0.22 eV. By axis, it is first reached at 5.05 eV along a, 4.83 eV along b and 4.98 eV along c.", "Up to 12 eV, the mean ε₂, smoothed, has peaks of 5.6 at 6.9 eV and 5.6 at 9.5 eV."]}, "run_times": {"this_property": ["HSE06 single point with band energies (32 atoms, 12 k-points, bands at 1 k-point): 1.9 min on 16 vCPUs (AMD EPYC).", "r²SCAN single point with independent-particle optics, 2 runs (32 atoms, 40 k-points): 63 s (1 k-point for the optics, 110 empty bands) and 20 min (155 empty bands) on 4 vCPUs (Intel Xeon).", "Together these used 1.9 vCPU-hours."]}}